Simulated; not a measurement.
{"material": "amorphous Si₅₃Zr₂₁La₁₄P₁₂ oxide", "family": "silicate glasses and oxynitrides", "design": {"base": "Si", "second": "Zr", "second_percent": 21, "third": "P", "third_percent": 12, "fourth": "La", "fourth_percent": 14, "nitrogen": 0}, "nominal_atomic_percent": {"La": 4.68, "O": 66.56, "P": 4.01, "Si": 17.73, "Zr": 7.02}, "method": "One cell of this glass, which learned potentials quenched from the melt and DFT then relaxed. One cell's values scatter about the glass's. Springs kept the hot anions from pairing. So fast a quench leaves more disorder than a real glass has, and the composition may really crystallise or unmix. VASP then calculated the cells in r²SCAN+rVV10 at one k-point, without spin. A learned potential proposes how the ions follow a strain or a field, and directions in which it slides are pinned. That can leave one cell's modulus a fifth too high. The moduli are Voigt's averages, an upper bound. Neighbours are counted within 1.32 times the cation's usual distance to its three nearest anions, and their means are over the cations. The mean bond length averages each kind of bond's median. The formation energy is from the elements' crystals and molecules, with no correction. The electrons' responses are plain r²SCAN's. The spectrum is of independent electrons on a finer mesh, with the empty bands raised by HSE06's shift. Tauc's line is fitted where α is 30,000 to 200,000 per cm, and no gap is given where it ends well below the cells' lowest transitions. The index is at 633 nm, from ε∞ in a finite field, with that spectrum's dispersion.", "check_against_measurements": {"summary": "Against measurements on dense films and bulk glasses of oxides and oxynitrides, this method's mean error, and its root-mean-square error in a change, were: density 1% low and 5% (45 cases); Young's modulus 18% low and 21% (29 cases); index 1% high and 3% (34 cases); dielectric constant κ 3% low and 37% (76 cases); Tauc gap 13% low and 23% (31 cases, and 1 with no value). Over amorphous materials of all sorts, they were 1% high and 2% for 50 bond lengths, and 1% high and 13% for 53 coordination numbers. No formation energy or thermal conductivity was compared.", "properties": {"density": {"bar": "met", "least_change_taken_as_resolved": "12%"}, "Young's modulus": {"bar": "missed, with an error in a change of 21% (23% among films), against a bar of 11% and 64% for predicting no change", "least_change_taken_as_resolved": "26%"}, "refractive index": {"bar": "missed, with an error in a change of 4.1% among films, against a bar of 3.5% and 19% for predicting no change", "least_change_taken_as_resolved": "7%"}, "dielectric constant κ": {"bar": "missed, with an error in a change of 37% (45% among films), against a bar of 15% and 90% for predicting no change", "least_change_taken_as_resolved": "57%"}, "Tauc gap": {"bar": "missed, with an error in a change of 23%, against a bar of 9% and 39% for predicting no change", "least_change_taken_as_resolved": "26%"}, "mean bond length": {"bar": "missed, with an error in a change of 2.7% among films, against a bar of 2% and 22% for predicting no change", "least_change_taken_as_resolved": "4%"}, "mean coordination number": {"bar": "missed, with an error in a change of 13% (15% among films), against a bar of 10% and 69% for predicting no change", "least_change_taken_as_resolved": "17%"}}}, "atoms_in_the_cell": {"La": 6, "O": 69, "P": 4, "Si": 18, "Zr": 7}, "density_g_per_cm3": 3.593, "youngs_modulus_gpa": 71.967, "mean_coordination": 4.743, "mean_bond_length_angstrom": 1.915, "formation_energy_ev_per_atom": -3.166, "static_dielectric_constant": 8.998, "refractive_index": 1.707, "tauc_gap_ev": 6.062, "bulk_modulus_gpa": 57.177, "shear_modulus_gpa": 27.89, "electronic_dielectric_constant": 2.861, "hse06_gap_between_levels_at_gamma_ev": 5.91, "failures": [], "structure_from_the_learned_potential": {"cubic_cell_side_angstrom": 11.398, "positions_angstrom": {"La": [[2.239, 8.93, 2.027], [7.642, 3.016, 0.729], [6.599, 4.656, 8.906], [3.374, 2.532, 8.616], [3.895, 5.668, 0.752], [9.919, 5.114, 5.3]], "O": [[6.137, 8.641, 10.915], [6.389, 2.418, 4.74], [8.567, 3.719, 10.074], [3.818, 8.042, 7.419], [5.494, 10.274, 1.741], [0.343, 9.038, 0.848], [9.552, 9.368, 2.317], [2.241, 6.434, 2.097], [5.025, 0.158, 10.953], [0.632, 3.936, 0.79], [6.844, 2.951, 7.354], [11.314, 3.727, 9.675], [9.452, 7.962, 0.128], [10.69, 0.136, 3.358], [9.629, 10.579, 0.059], [8.731, 10.317, 4.604], [4.717, 0.96, 7.329], [8.016, 0.44, 9.673], [7.614, 0.781, 6.689], [3.875, 1.311, 4.817], [6.283, 10.175, 8.074], [5.763, 10.867, 5.338], [3.367, 10.365, 6.088], [6.106, 5.426, 11.184], [5.804, 6.247, 3.416], [7.962, 5.529, 1.75], [9.992, 1.705, 10.75], [1.956, 8.266, 5.452], [4.156, 4.743, 8.239], [6.943, 8.066, 1.786], [8.927, 2.65, 5.664], [0.583, 1.85, 2.096], [0.186, 4.066, 3.239], [6.24, 3.854, 2.55], [0.313, 9.578, 7.507], [11.118, 6.058, 10.814], [7.459, 8.054, 5.938], [1.239, 7.038, 8.186], [9.8, 3.128, 1.766], [10.346, 7.893, 9.008], [2.762, 0.95, 10.212], [10.603, 0.521, 6.562], [6.459, 7.233, 8.148], [0.409, 6.462, 4.299], [4.052, 7.168, 9.984], [11.25, 3.096, 6.177], [2.155, 5.039, 10.299], [3.567, 5.918, 4.805], [11.197, 9.124, 4.294], [1.75, 11.158, 2.899], [10.575, 11.219, 9.119], [5.693, 2.509, 9.618], [8.519, 6.299, 10.009], [9.695, 2.415, 8.16], [10.864, 7.449, 6.371], [8.151, 5.827, 6.992], [4.318, 7.949, 1.348], [4.546, 8.254, 4.89], [8.059, 5.064, 4.266], [1.942, 1.819, 7.06], [7.144, 0.891, 0.997], [5.866, 6.158, 6.017], [4.773, 1.411, 1.928], [9.093, 9.909, 7.353], [3.431, 3.962, 2.694], [2.94, 10.396, 0.411], [3.735, 10.129, 9.452], [0.999, 1.498, 4.535], [2.125, 3.819, 5.253]], "P": [[3.514, 11.108, 10.623], [7.058, 6.864, 6.769], [0.712, 0.745, 3.247], [11.26, 3.28, 1.984]], "Si": [[4.435, 0.211, 5.875], [10.096, 2.042, 6.662], [1.385, 2.532, 5.777], [9.496, 0.217, 10.25], [9.93, 7.004, 10.261], [4.955, 6.676, 4.731], [5.659, 0.347, 1.096], [7.028, 5.193, 3.057], [7.338, 2.247, 5.987], [5.676, 8.797, 1.135], [9.981, 10.054, 3.694], [10.465, 10.649, 7.619], [3.421, 8.766, 5.995], [9.891, 2.926, 9.671], [10.183, 9.285, 0.836], [0.63, 4.732, 10.721], [0.032, 8.009, 7.827], [0.431, 7.862, 5.088]], "Zr": [[7.459, 10.146, 6.154], [4.732, 2.568, 3.492], [7.446, 6.817, 0.31], [6.483, 1.014, 8.522], [2.107, 5.164, 3.675], [5.221, 8.797, 9.051], [3.078, 6.336, 8.591]]}}, "structure_relaxed_by_dft": {"cubic_cell_side_angstrom": 11.4, "positions_angstrom": {"La": [[2.224, 8.918, 2.009], [7.636, 3.005, 0.765], [6.581, 4.67, 8.918], [3.384, 2.52, 8.595], [3.893, 5.674, 0.754], [9.925, 5.124, 5.32]], "O": [[6.126, 8.648, 10.948], [6.347, 2.454, 4.777], [8.51, 3.676, 10.074], [3.807, 8.043, 7.446], [5.502, 10.281, 1.776], [0.329, 9.006, 0.834], [9.538, 9.347, 2.311], [2.222, 6.452, 2.105], [5.034, 0.139, 10.975], [0.629, 3.939, 0.782], [6.87, 2.956, 7.376], [11.243, 3.824, 9.669], [9.416, 7.991, 0.111], [10.68, 0.12, 3.318], [9.652, 10.603, 0.069], [8.748, 10.302, 4.613], [4.733, 0.957, 7.31], [8.051, 0.458, 9.66], [7.604, 0.777, 6.675], [3.868, 1.283, 4.786], [6.295, 10.17, 8.087], [5.771, 10.851, 5.332], [3.365, 10.362, 6.093], [6.097, 5.427, 11.201], [5.811, 6.26, 3.439], [7.959, 5.547, 1.762], [10.038, 1.723, 10.732], [1.957, 8.266, 5.449], [4.153, 4.756, 8.291], [6.961, 8.064, 1.812], [8.93, 2.645, 5.647], [0.569, 1.849, 2.083], [0.196, 4.06, 3.23], [6.242, 3.865, 2.572], [0.316, 9.581, 7.494], [11.127, 6.117, 10.878], [7.45, 8.044, 5.946], [1.22, 7.024, 8.164], [9.805, 3.141, 1.749], [10.343, 7.9, 9.011], [2.791, 0.953, 10.219], [10.607, 0.524, 6.553], [6.46, 7.231, 8.158], [0.413, 6.44, 4.326], [4.054, 7.19, 10.01], [11.279, 3.098, 6.129], [2.134, 5.059, 10.302], [3.557, 5.911, 4.813], [11.21, 9.109, 4.265], [1.73, 11.147, 2.862], [10.605, 11.223, 9.119], [5.662, 2.477, 9.605], [8.529, 6.271, 10.025], [9.721, 2.443, 8.136], [10.845, 7.467, 6.362], [8.153, 5.829, 7.01], [4.33, 7.945, 1.391], [4.552, 8.246, 4.922], [8.06, 5.08, 4.287], [1.94, 1.795, 7.038], [7.175, 0.863, 0.981], [5.865, 6.148, 6.041], [4.817, 1.44, 1.933], [9.093, 9.92, 7.367], [3.433, 4.001, 2.63], [2.951, 10.38, 0.398], [3.749, 10.14, 9.446], [0.97, 1.46, 4.513], [2.206, 3.731, 5.166]], "P": [[3.527, 11.106, 10.625], [7.058, 6.858, 6.78], [0.696, 0.73, 3.216], [11.263, 3.283, 1.974]], "Si": [[4.437, 0.198, 5.862], [10.115, 2.052, 6.638], [1.406, 2.493, 5.735], [9.529, 0.232, 10.252], [9.924, 7.018, 10.272], [4.95, 6.667, 4.754], [5.682, 0.343, 1.109], [7.032, 5.207, 3.074], [7.337, 2.259, 5.993], [5.685, 8.799, 1.176], [9.983, 10.042, 3.679], [10.474, 10.659, 7.617], [3.418, 8.76, 6.016], [9.868, 2.942, 9.658], [10.173, 9.288, 0.831], [0.606, 4.772, 10.737], [0.019, 8.015, 7.823], [0.433, 7.861, 5.087]], "Zr": [[7.467, 10.136, 6.148], [4.703, 2.601, 3.503], [7.447, 6.828, 0.316], [6.496, 0.999, 8.523], [2.103, 5.164, 3.659], [5.235, 8.798, 9.068], [3.06, 6.347, 8.629]]}}, "run_times": ["melt and quench on the learned potential PET-MAD-S 1.6 (with VASP's single points, to correct its pressure), 6 runs (96 to 104 atoms): 6,721 to 7,790 s each on 4 vCPUs (AMD EPYC).", "r²SCAN+rVV10 relaxation in VASP, 6 runs (96 to 104 atoms): 490 to 1,505 s each on 16 vCPUs (AMD EPYC).", "r²SCAN response to a field in VASP, 4 runs (96 to 104 atoms): 2,109 to 3,065 s each on 16 vCPUs (AMD EPYC).", "r²SCAN+rVV10 force constants in VASP, 4 runs (96 to 104 atoms): 562 to 1,322 s each on 16 vCPUs (AMD EPYC).", "r²SCAN+rVV10 elastic constants in VASP, 6 runs (96 to 104 atoms): 1,352 to 2,151 s each on 16 vCPUs (AMD EPYC).", "HSE06 levels in VASP, 4 runs (96 to 104 atoms): 199 to 339 s each on 16 vCPUs (AMD EPYC, Intel Xeon).", "r²SCAN optical spectrum in VASP, 4 runs (96 to 104 atoms): 522 to 1,302 s each on 16 vCPUs (AMD EPYC, Intel Xeon).", "r²SCAN response to a field in VASP (again, by damped steps, as the Born charges had missed their sum rule) (99 atoms): 3,858 s on 16 vCPUs (AMD EPYC)."]}